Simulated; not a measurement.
{"material": "amorphous Be₀.₈Al₀.₂O₁.₁ on monolayer MoS₂", "family": "amorphous insulators on monolayer channels", "design": {"channel": "MoS2", "host": "Be", "guest": "Al", "share": 0.2, "nitrogen": 0}, "what": "one cell of amorphous Be₀.₈Al₀.₂O₁.₁", "formula": "Al14Be56O77", "method": "Quenched from the melt with the learned potential PET-MAD, which also gave the vibrations, and relaxed with its cell in r²SCAN (our DFT code). The gap with vibrations is from one snapshot, so its difference from the gap at rest is noisy. A gap is at Γ. It passes over one filled level for every 20 anions, and up to as many empty ones that are spread over fewer than ten atoms. The optical permittivity is from r²SCAN in VASP.", "check_against_measurements": {"summary": "This method failed its check, against 20 barriers for holes by photoemission on MoS₂ and WS₂ of one or more layers. A change of insulator was 1.31 eV off (root mean square), where 0.5 was allowed and predicting no change gives 1.28. The values were 1.0 eV off, and the worst, one each of TiO₂ and ZnO, 2.5 eV. Three changes of channel on silica were 0.95 eV off, against 0.57. Six conduction edges by internal photoemission were from 0.4 eV too low to 1.4 eV too high. These figures are from before hydrogen was tethered to the anions in the melt. The channel's gap, which the barrier for electrons subtracts, is unchecked, as are the density, the permittivity and the bonds.", "properties": {}}, "caveats": ["By our own rule, a cell is partly crystallised if its cations' strongest Bragg peak is over half a perfect crystal's. Glassy ones have 0.15 to 0.4 of it, and some lie between.", "The hybrid's gaps of these glasses can miss those of real films by about 2 eV either way. Silica's is 9.9 eV against a measured 8.9 (Afanas'ev and Stesmans, 2000)."], "quench_ps": 15.0, "partly_crystallised": false, "density_g_cm3": 2.439, "optical_permittivity_zz": 2.603, "gap_ev": {"r2scan": 5.133, "hse06": 6.261, "dielectric_dependent_pbe0": 8.347, "dielectric_dependent_pbe0_with_vibrations": 8.15}, "cations": {"Al": {"anions_around": 4.429, "median_bond_angstrom": 1.784}, "Be": {"anions_around": 3.375, "median_bond_angstrom": 1.578}}, "largest_force_left_ev_angstrom": 0.035, "structure_from_learned_potential": {"lattice_angstrom": [[11.3, 0.0, 0.0], [0.0, 11.3, 0.0], [0.0, 0.0, 11.3]], "sites_fractional": [["O", 0.937, 0.7652, 0.1216], ["O", 0.0842, 0.9114, 0.6505], ["Be", 0.1584, 0.9444, 0.2915], ["O", 0.9731, 0.4884, 0.987], ["Be", 0.0768, 0.568, 0.9251], ["O", 0.7533, 0.462, 0.9366], ["Be", 0.2371, 0.4312, 0.358], ["Al", 0.243, 0.582, 0.1453], ["Be", 0.3261, 0.6058, 0.9175], ["O", 0.5332, 0.6815, 0.456], ["Be", 0.1239, 0.8055, 0.9271], ["O", 0.1961, 0.2964, 0.9223], ["Al", 0.6166, 0.9225, 0.3893], ["O", 0.552, 0.351, 0.9133], ["Be", 0.0392, 0.4544, 0.0976], ["Al", 0.2517, 0.1659, 0.8433], ["O", 0.711, 0.0214, 0.3155], ["O", 0.7178, 0.4135, 0.164], ["O", 0.4612, 0.4615, 0.4268], ["Be", 0.2664, 0.3324, 0.5764], ["O", 0.6518, 0.487, 0.7327], ["Be", 0.5266, 0.1446, 0.0911], ["Be", 0.7622, 0.2042, 0.4808], ["O", 0.4327, 0.5777, 0.6346], ["Be", 0.8802, 0.4556, 0.8957], ["Be", 0.6737, 0.6929, 0.9365], ["O", 0.7227, 0.984, 0.8628], ["Al", 0.7169, 0.0519, 0.1651], ["Al", 0.9406, 0.9081, 0.1833], ["O", 0.0682, 0.9284, 0.895], ["Be", 0.614, 0.7486, 0.5427], ["O", 0.2503, 0.2197, 0.6641], ["Al", 0.065, 0.4447, 0.6868], ["O", 0.0318, 0.1436, 0.004], ["O", 0.0343, 0.2949, 0.6466], ["O", 0.075, 0.5604, 0.1809], ["Be", 0.3692, 0.0065, 0.2044], ["Be", 0.4272, 0.3589, 0.8656], ["Be", 0.6214, 0.6255, 0.7306], ["O", 0.862, 0.025, 0.1162], ["Be", 0.7799, 0.8013, 0.6054], ["O", 0.0891, 0.9595, 0.1704], ["Be", 0.994, 0.1378, 0.8613], ["O", 0.7958, 0.7601, 0.924], ["O", 0.1015, 0.1171, 0.7802], ["O", 0.4631, 0.1022, 0.6339], ["O", 0.11, 0.1074, 0.5186], ["O", 0.2877, 0.9597, 0.5337], ["Be", 0.5116, 0.629, 0.0996], ["O", 0.3509, 0.4652, 0.8345], ["Be", 0.3195, 0.7893, 0.1055], ["O", 0.4601, 0.8958, 0.898], ["Be", 0.9188, 0.7361, 0.9827], ["Be", 0.5392, 0.8754, 0.1673], ["O", 0.4858, 0.9948, 0.4228], ["Al", 0.8586, 0.397, 0.4438], ["Be", 0.7936, 0.3196, 0.235], ["Be", 0.4622, 0.2214, 0.2772], ["O", 0.6533, 0.1891, 0.1354], ["O", 0.4437, 0.8265, 0.6695], ["Be", 0.4537, 0.3387, 0.4837], ["Be", 0.3504, 0.984, 0.4188], ["O", 0.4071, 0.8872, 0.1493], ["O", 0.415, 0.3434, 0.6143], ["O", 0.1184, 0.496, 0.8167], ["O", 0.3824, 0.6564, 0.0537], ["Be", 0.5437, 0.2126, 0.867], ["O", 0.9047, 0.9036, 0.3338], ["O", 0.8923, 0.2459, 0.1801], ["Be", 0.8298, 0.0072, 0.3838], ["Be", 0.1152, 0.2628, 0.0256], ["O", 0.8775, 0.1766, 0.8007], ["Al", 0.5859, 0.975, 0.9404], ["O", 0.267, 0.0705, 0.9772], ["O", 0.9196, 0.766, 0.5349], ["O", 0.5869, 0.8163, 0.279], ["Al", 0.3428, 0.7053, 0.6568], ["O", 0.0137, 0.686, 0.3392], ["O", 0.5775, 0.6991, 0.8382], ["Be", 0.5981, 0.1414, 0.6524], ["Be", 0.1488, 0.9587, 0.5341], ["Be", 0.3609, 0.4676, 0.6849], ["Be", 0.9052, 0.2791, 0.699], ["Al", 0.1816, 0.7143, 0.3819], ["O", 0.6882, 0.8606, 0.5086], ["O", 0.0391, 0.7018, 0.925], ["Be", 0.6212, 0.3207, 0.1539], ["O", 0.5117, 0.6007, 0.2337], ["O", 0.647, 0.1455, 0.5289], ["O", 0.2351, 0.8479, 0.0029], ["O", 0.2383, 0.3171, 0.4366], ["Al", 0.7795, 0.4548, 0.654], ["Be", 0.9656, 0.8494, 0.6446], ["O", 0.0908, 0.3355, 0.1366], ["O", 0.1683, 0.5436, 0.3983], ["O", 0.3005, 0.4668, 0.2385], ["Be", 0.7941, 0.8672, 0.833], ["O", 0.2116, 0.543, 0.9942], ["O", 0.0369, 0.564, 0.5882], ["O", 0.4629, 0.2252, 0.4113], ["O", 0.762, 0.303, 0.3692], ["Be", 0.1273, 0.9745, 0.7693], ["Be", 0.5182, 0.1194, 0.4813], ["Be", 0.7105, 0.5013, 0.06], ["O", 0.2422, 0.7207, 0.2301], ["Be", 0.1712, 0.5649, 0.5425], ["O", 0.8496, 0.8626, 0.7111], ["Be", 0.9758, 0.8086, 0.4087], ["Be", 0.5461, 0.6961, 0.3226], ["Be", 0.3892, 0.2198, 0.6788], ["O", 0.6431, 0.1804, 0.771], ["O", 0.4419, 0.1182, 0.1917], ["Be", 0.0469, 0.5357, 0.3243], ["Be", 0.3267, 0.9479, 0.9151], ["Be", 0.0061, 0.6787, 0.2003], ["Be", 0.1175, 0.181, 0.6497], ["O", 0.8145, 0.3128, 0.5837], ["O", 0.8257, 0.53, 0.5221], ["O", 0.4992, 0.3366, 0.2076], ["Be", 0.0093, 0.2947, 0.2475], ["Be", 0.9273, 0.626, 0.5426], ["Be", 0.9967, 0.1335, 0.4407], ["Be", 0.7551, 0.1123, 0.8107], ["O", 0.2407, 0.6932, 0.5351], ["O", 0.2775, 0.0032, 0.3054], ["Be", 0.4611, 0.7792, 0.8188], ["O", 0.8969, 0.429, 0.7571], ["Be", 0.477, 0.5701, 0.5071], ["O", 0.3311, 0.7015, 0.8152], ["Al", 0.4522, 0.4663, 0.2731], ["O", 0.6278, 0.9453, 0.0907], ["O", 0.8686, 0.1072, 0.463], ["Be", 0.2175, 0.4329, 0.8886], ["O", 0.6362, 0.6192, 0.0471], ["Al", 0.1384, 0.9957, 0.0214], ["O", 0.2264, 0.4593, 0.6213], ["Be", 0.6477, 0.4289, 0.8593], ["O", 0.2804, 0.9876, 0.7799], ["Al", 0.3781, 0.9684, 0.6581], ["O", 0.9695, 0.4208, 0.3373], ["O", 0.1177, 0.8682, 0.4053], ["O", 0.692, 0.6934, 0.6376], ["Be", 0.929, 0.1463, 0.1004], ["O", 0.0566, 0.1989, 0.3369], ["O", 0.4022, 0.229, 0.8199], ["O", 0.5307, 0.1158, 0.9625], ["Be", 0.1614, 0.2063, 0.4211]]}, "structure_after_r2scan": {"lattice_angstrom": [[11.509, -0.037, 0.038], [-0.037, 11.174, 0.044], [0.038, 0.044, 11.192]], "sites_fractional": [["O", 0.9369, 0.7645, 0.1215], ["O", 0.0891, 0.9079, 0.6545], ["Be", 0.158, 0.9484, 0.2924], ["O", 0.9708, 0.4854, 0.9883], ["Be", 0.0745, 0.5663, 0.9239], ["O", 0.7523, 0.4618, 0.9363], ["Be", 0.2356, 0.4283, 0.3564], ["Al", 0.2412, 0.5799, 0.1439], ["Be", 0.3243, 0.6057, 0.9159], ["O", 0.5558, 0.6684, 0.4555], ["Be", 0.1235, 0.8031, 0.9297], ["O", 0.1965, 0.2959, 0.9236], ["Al", 0.616, 0.9224, 0.3909], ["O", 0.5478, 0.357, 0.9123], ["Be", 0.0383, 0.4535, 0.0986], ["Al", 0.2509, 0.1648, 0.844], ["O", 0.7122, 0.02, 0.3157], ["O", 0.7177, 0.4154, 0.166], ["O", 0.4562, 0.4605, 0.4246], ["Be", 0.2633, 0.3306, 0.5763], ["O", 0.6538, 0.4902, 0.7312], ["Be", 0.5301, 0.1456, 0.0917], ["Be", 0.7613, 0.2013, 0.4814], ["O", 0.4286, 0.5789, 0.6307], ["Be", 0.8785, 0.4547, 0.8967], ["Be", 0.6739, 0.6977, 0.9372], ["O", 0.7174, 0.9854, 0.8598], ["Al", 0.7173, 0.05, 0.1635], ["Al", 0.9399, 0.9088, 0.1835], ["O", 0.0691, 0.9273, 0.899], ["Be", 0.6396, 0.7372, 0.5337], ["O", 0.2484, 0.2176, 0.6665], ["Al", 0.0625, 0.4447, 0.6852], ["O", 0.0309, 0.1441, 0.0045], ["O", 0.032, 0.2938, 0.6461], ["O", 0.0753, 0.5609, 0.1807], ["Be", 0.3689, 0.0054, 0.1999], ["Be", 0.4239, 0.3612, 0.8671], ["Be", 0.6315, 0.6315, 0.733], ["O", 0.8606, 0.0243, 0.1142], ["Be", 0.7899, 0.8081, 0.606], ["O", 0.0868, 0.96, 0.1727], ["Be", 0.9923, 0.1375, 0.8621], ["O", 0.7967, 0.7614, 0.9236], ["O", 0.0993, 0.1165, 0.7823], ["O", 0.4626, 0.1048, 0.6356], ["O", 0.1065, 0.1051, 0.5212], ["O", 0.2874, 0.9644, 0.5341], ["Be", 0.5085, 0.6282, 0.096], ["O", 0.347, 0.4663, 0.8343], ["Be", 0.3185, 0.7874, 0.1071], ["O", 0.4569, 0.8984, 0.897], ["Be", 0.9186, 0.7365, 0.9812], ["Be", 0.5377, 0.8748, 0.1671], ["O", 0.4857, 0.9914, 0.425], ["Al", 0.8584, 0.3964, 0.4431], ["Be", 0.7938, 0.3189, 0.2337], ["Be", 0.4615, 0.2197, 0.2769], ["O", 0.6546, 0.1894, 0.1364], ["O", 0.4408, 0.8299, 0.6689], ["Be", 0.4489, 0.3372, 0.4831], ["Be", 0.3513, 0.9844, 0.4175], ["O", 0.4081, 0.8846, 0.1475], ["O", 0.4106, 0.3442, 0.6143], ["O", 0.116, 0.4933, 0.8159], ["O", 0.3811, 0.6513, 0.0512], ["Be", 0.5423, 0.2171, 0.8664], ["O", 0.906, 0.9039, 0.3354], ["O", 0.892, 0.2476, 0.1782], ["Be", 0.8265, 0.002, 0.3882], ["Be", 0.1153, 0.2618, 0.0269], ["O", 0.8764, 0.1761, 0.802], ["Al", 0.5824, 0.9759, 0.9382], ["O", 0.2658, 0.0703, 0.9827], ["O", 0.924, 0.7691, 0.5382], ["O", 0.5859, 0.8161, 0.2797], ["Al", 0.3426, 0.7075, 0.6539], ["O", 0.0157, 0.6865, 0.3408], ["O", 0.5807, 0.7064, 0.8362], ["Be", 0.5964, 0.1439, 0.6534], ["Be", 0.1508, 0.9582, 0.536], ["Be", 0.3568, 0.4688, 0.6832], ["Be", 0.904, 0.2787, 0.6986], ["Al", 0.1815, 0.7152, 0.3803], ["O", 0.6993, 0.8592, 0.503], ["O", 0.0368, 0.7008, 0.9229], ["Be", 0.6224, 0.3214, 0.1577], ["O", 0.5088, 0.6009, 0.2316], ["O", 0.6453, 0.1435, 0.5287], ["O", 0.2342, 0.8447, 0.0044], ["O", 0.2355, 0.3128, 0.436], ["Al", 0.7816, 0.4585, 0.6541], ["Be", 0.97, 0.8512, 0.6488], ["O", 0.0909, 0.3347, 0.1387], ["O", 0.1688, 0.542, 0.3963], ["O", 0.2996, 0.4634, 0.2359], ["Be", 0.7933, 0.8715, 0.8327], ["O", 0.2073, 0.5443, 0.9929], ["O", 0.0392, 0.5653, 0.5852], ["O", 0.461, 0.2227, 0.4121], ["O", 0.7634, 0.3014, 0.3691], ["Be", 0.1272, 0.9743, 0.7724], ["Be", 0.5173, 0.1176, 0.4833], ["Be", 0.7088, 0.5029, 0.0601], ["O", 0.2426, 0.72, 0.2285], ["Be", 0.1722, 0.5646, 0.541], ["O", 0.8546, 0.8729, 0.7122], ["Be", 0.9794, 0.8113, 0.4102], ["Be", 0.5539, 0.6912, 0.3209], ["Be", 0.3868, 0.2206, 0.6804], ["O", 0.6431, 0.187, 0.7706], ["O", 0.4449, 0.116, 0.1914], ["Be", 0.0485, 0.534, 0.3253], ["Be", 0.3249, 0.9465, 0.9182], ["Be", 0.0067, 0.6789, 0.2004], ["Be", 0.1156, 0.1802, 0.6514], ["O", 0.8142, 0.3134, 0.5851], ["O", 0.8301, 0.5323, 0.5196], ["O", 0.4998, 0.3362, 0.2062], ["Be", 0.0074, 0.2932, 0.2484], ["Be", 0.9314, 0.6277, 0.5407], ["Be", 0.9932, 0.1292, 0.4441], ["Be", 0.7527, 0.1156, 0.8102], ["O", 0.2416, 0.6945, 0.5322], ["O", 0.2788, 0.0024, 0.3027], ["Be", 0.4603, 0.7816, 0.8158], ["O", 0.8969, 0.4323, 0.7568], ["Be", 0.4816, 0.5666, 0.507], ["O", 0.3317, 0.7026, 0.8138], ["Al", 0.448, 0.4655, 0.2701], ["O", 0.6259, 0.9452, 0.0892], ["O", 0.8665, 0.1037, 0.4676], ["Be", 0.215, 0.4329, 0.8878], ["O", 0.6333, 0.62, 0.0457], ["Al", 0.1378, 0.9956, 0.0242], ["O", 0.2244, 0.4582, 0.6203], ["Be", 0.6469, 0.4312, 0.8591], ["O", 0.2787, 0.9913, 0.7827], ["Al", 0.3756, 0.9712, 0.6598], ["O", 0.9702, 0.4193, 0.3381], ["O", 0.1183, 0.8705, 0.4065], ["O", 0.7082, 0.6951, 0.641], ["Be", 0.9278, 0.1468, 0.0988], ["O", 0.0527, 0.1942, 0.3371], ["O", 0.4007, 0.2299, 0.8216], ["O", 0.5317, 0.1186, 0.9622], ["Be", 0.1558, 0.2035, 0.4214]]}, "run_times": ["r²SCAN and HSE06 on the channel in our DFT code, 2 runs (3 to 12 atoms): 8 to 30 s each on 16 vCPUs (AMD EPYC, Intel Xeon).", "melt, quench and vibrations of the glass with PET-MAD, 6 runs (147 atoms): 2,526 to 6,368 s each on 4 vCPUs (AMD EPYC).", "r²SCAN relaxation of the glass in our DFT code, 6 runs (147 atoms): 114 to 233 s each on 16 vCPUs (AMD EPYC).", "levels of the glass in our DFT code, once with HSE06 and twice with dielectric-dependent PBE0, 6 runs (147 atoms): 139 to 283 s each on 16 vCPUs (AMD EPYC, Intel Xeon).", "melt and quench of the film with PET-MAD, 16 runs (180 atoms): 2,249 to 5,730 s each on 4 vCPUs (AMD EPYC, Intel Xeon).", "relaxation of the sheet on the film with PET-MAD and D3, 16 runs (216 atoms): 363 to 1,248 s each on 4 vCPUs (AMD EPYC).", "r²SCAN+rVV10 relaxation of the stack in our DFT code, 16 runs (216 atoms): 49 to 238 s each on 16 vCPUs (AMD EPYC, Intel Xeon)."]}